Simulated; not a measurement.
{"formula": "FeRu6Al5", "space_group": "Immm", "property": "orbital make-up of the electronic states", "method": {"name": "r²SCAN, with Löwdin's projections of the states", "program": "our DFT code", "known_error": "In our tests on 61 crystals, our DFT code and VASP agreed within 0.05 eV on a centre and 1 point on a share nine times in ten, but another choice of orbitals often changes a share by 10 to 60% of itself, and typically moves a centre by 0.1 eV, or by 0.3 for an early metal's d and 0.7 for a metal's p."}, "notes": ["Our DFT code projects the states on free atoms' orbitals, made orthogonal by Löwdin's method, and our own script averages over energy, so counts and shares are approximate.", "A shell's centre is the mean energy of the middle 80% of its filled states, over all its element's atoms, and its marks are the means around their 10% and 90% points. Its count includes its share of the bonds, so a formally empty shell has one too.", "Energies are from the Fermi level, and states are counted down to −12 eV, or −17 for Al 3p. A shell may have gaps between its marks, so its centre is a mean and needn't be a level. Weight in a distant band can pull a mark far out, and the centre too.", "Densities of states are of both spins, and are converged to about 5%, except beside narrow peaks and in dips. Those at the Fermi level are averaged over about 0.1 eV, so beside a steep edge they take in its tail.", "The rest of the states lies in shells that aren't named, such as most elements' outer s, or in no orbital, as between the atoms. Most metals' empty p shells aren't projected on, so their neighbours' counts and shares take in part of that weight.", "The remaining notes are on the crystal's structure and ground state.", "r²SCAN puts the magnetic metals Cr, Fe and Co too low in energy beside many of their compounds, so one that has been made can seem unstable, most of all where that element is among its competing phases.", "r²SCAN can give a metal moments that are too large, or that the real one lacks, and can choose the wrong order."], "values": {"filled_shells": {"Fe 3d": {"electrons_per_atom": 6.4, "centre_eV": -3.43, "lower_mark_eV": -5.0, "upper_mark_eV": -1.4}, "Ru 4d": {"electrons_per_atom": 7.6, "centre_eV": -2.29, "lower_mark_eV": -4.9, "upper_mark_eV": -0.5}, "Al 3p": {"electrons_per_atom": 2.0, "centre_eV": -3.7, "lower_mark_eV": -7.0, "upper_mark_eV": -1.0}}, "states_at_the_fermi_level_per_eV_per_atom": 0.6, "mean_states_per_eV_per_atom_in_ranges_from_the_fermi_level": {"−1.5 to 0 eV": 1.09, "−0.3 to 0 eV": 0.72, "0 to 0.3 eV": 0.6, "0 to 1.5 eV": 0.38}, "shares_at_the_fermi_level_percent": {"Ru 4d": 81, "Al 3p": 9, "Fe 3d": 5, "the rest": 5}, "states_at_the_fermi_level_per_eV_per_atom_of_its_element": {"Fe 3d": 0.33, "Ru 4d": 0.97, "Al 3p": 0.12}}, "structure": {"cell": {"a": 4.21, "b": 5.951, "c": 12.621}, "sites": [["Fe", "2a", 0, 0, 0], ["Ru", "4h", 0, 0.2527, 0.5], ["Ru", "8l", 0, 0.2485, 0.1651], ["Al", "2d", 0.5, 0, 0.5], ["Al", "4i", 0, 0, 0.3329], ["Al", "4j", 0.5, 0, 0.1663]], "relaxed_in": "r²SCAN", "starting_structure": "a calculated one from the Alexandria database"}, "ground_state": {"method": "r²SCAN", "program": "our DFT code", "energy_above_hull_meV_per_atom": 6, "magnetic_order": "antiferromagnetic"}, "notes_on_the_results": {"notes": ["Within 1.5 eV of the Fermi level the density of states, per eV and atom and averaged over about 0.1 eV, is highest (1.40) at −1.00 eV. It stays above half of that from −2.53 to −0.12 eV, which reaches beyond those 1.5 eV. Within 1.5 eV of the Fermi level it is lowest (0.19) at +1.25 eV."]}, "run_times": {"this_property": ["Our DFT code, r²SCAN single point with density of states (24 atoms, 180 k-points, 1,210-point k-mesh for the density of states, spin-polarised): 3.8 min on 16 vCPUs (AMD EPYC)."]}}